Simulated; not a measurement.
{"formula": "RbDyS2", "space_group": "R-3m", "property": "large polarons", "method": {"name": "r²SCAN+rVV10, by Fröhlich's model and Feynman's solution of it, from the band masses, the Born charges and the vibrations at Γ, with the response to a field in r²SCAN", "program": "our DFT code", "known_error": "In our tests on six simple semiconductors and halides, the electrons' coupling lay within 20% of the value that follows from measurements in five (listed by Devreese, arXiv:cond-mat/0004497) and was half of it in CuCl (whose measured phonon we took from memory), and holes, edges of d or f bands and compounds of Pb, Bi or Po weren't tested; none of those tests used our PAW files with 4f in the core."}, "notes": ["With 4f held in the core, the band edges are those of the other electrons, and the real crystal may have a 4f level between them.", "Masses are in electron masses, at the polar phonons' energy from each band edge, and α is the Fröhlich coupling. The model leaves out short-range forces, which can trap a carrier whatever its α.", "Here k is in the reciprocal vectors of the cell that is given.", "The remaining notes are on the crystal's structure and ground state.", "Dy is calculated as trivalent, with its 4f electrons held in the core, so their moment and levels are left out. Its PAW file is pslibrary's, regenerated with an added f projector that was set by agreement with VASP.", "The gap in r²SCAN+rVV10 is usually too narrow, but the 4f levels that are left out, above all Pr's and Tb's, can really lie inside a wide gap, and make the real one narrower still."], "values": {"electron_frohlich_coupling": 1.96, "electron_polaron_binding_meV": 69, "electron_polaron_mass_m_e": 0.8, "hole_frohlich_coupling": 2.34, "hole_polaron_binding_meV": 83, "hole_polaron_mass_m_e": 1.3, "mean_longitudinal_polar_phonon_meV": 35}, "structure": {"cell": {"a": 4.036, "c": 22.828}, "sites": [["Rb", "3a", 0, 0, 0], ["Dy", "3b", 0, 0, 0.5], ["S", "6c", 0, 0, 0.2312]], "relaxed_in": "r²SCAN+rVV10", "starting_structure": "a measured one from the Crystallography Open Database"}, "ground_state": {"method": "r²SCAN+rVV10", "program": "our DFT code", "energy_above_hull_meV_per_atom": 0, "magnetic_order_without_4f_moments": "none"}, "notes_on_the_results": {"notes": ["ε∞ is 4.51 and ε₀ is 11.0, and 1/ε∞ − 1/ε₀, as a mean over directions, is 0.130. The longitudinal polar modes that screen most lie between 29 and 37 meV.", "Electrons, at the zone-boundary point k = (0, 0.5, 1): the conductivity mass is 0.52, and α uses ⟨√m⟩² = 0.58. Summed over the polar modes, α is 1.96, and with a mean phonon of 35 meV the length √(ħ/2mω) is 13.8 Å. The polaron is bound by 69.4 meV, and its mass is 0.80. With the band's anisotropy, the coupling is taken to add to the polaron's mass as α = 2.22 would in a round band. By direction and band, the masses run from about 0.32 to 1.6 or more, so one mass stands for them only roughly.", "Holes, at Γ: the conductivity mass is 0.77, and α uses ⟨√m⟩² = 0.83, over 2 bands. Summed over the polar modes, α is 2.34, and with a mean phonon of 34 meV the length √(ħ/2mω) is 11.6 Å. The polaron is bound by 82.9 meV, and its mass is 1.3. With the band's anisotropy, the coupling is taken to add to the polaron's mass as α = 2.73 would in a round band. The bands' mixing, which is left out, would make the polaron heavier. By direction and band, the masses run from about 0.26 to 2.8 or more, so one mass stands for them only roughly."]}, "run_times": {"this_property": ["Our DFT code, r²SCAN+rVV10 finite-difference Γ-point phonons with their ground state (4 atoms, 100 k-points): 3.5 min on 4 vCPUs (AMD EPYC).", "Our DFT code, r²SCAN DFPT permittivity and Born charges with their ground state (4 atoms, 100 k-points, 240-point k-mesh for the field's response in a reduced basis, 1,400-point k-mesh for the sum of the electric susceptibility): 2.0 min on 4 vCPUs (AMD EPYC).", "Our DFT code, r²SCAN+rVV10 single point with band energies, 2 runs (4 atoms, 100 k-points): 8 s (bands at 56 k-points) and 10 s (bands at 98 k-points) on 4 vCPUs (AMD EPYC).", "Together these used 24 vCPU-minutes."]}}